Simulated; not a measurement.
{"formula": "FeSO4·4H2O", "space_group": "P2_1/c", "property": "effective masses", "method": {"name": "r²SCAN+U+rVV10 without spin–orbit coupling or phonons, as the bare bands' conductivity masses, averaged over each edge's carriers at 300 K", "program": "The DFT code and BoltzTraP2 26.3.1"}, "notes": ["A carrier's mass is the harmonic mean over directions.", "The distance to the next band is the least at one k-point, among the states within 0.1 eV of the edge.", "The moments are held in their order, which a real crystal may have lost at 300 K. Another order, even of nearly the same energy, can halve or double a heavy mass.", "Values are capped at 50 mₑ. A heavier mass is only rough, and the interpolation's noise can make it far too light.", "These masses can depend strongly on the U, and with the same U two codes differed by a quarter in one of our tests. Real carriers in such a crystal may hop as small polarons, which are left out.", "Coordinates of k are in the reciprocal axes of the conventional cell.", "The remaining notes are on the crystal's structure and ground state.", "In our tests on oxides, the gap in r²SCAN with a U missed measured ones by 0.5 eV on average, and was about as often too wide as too narrow.", "r²SCAN+U+rVV10 can choose the wrong magnetic order, or give one to a crystal that really has none."], "caution": "Some of these results are doubtful; see the notes after them.", "values": {"electron_mass_mₑ": "over 50", "electron_masses_by_direction_mₑ": {"at 5° from a": "over 50", "along b": "over 50", "at 5° from the normal to the ab plane": "over 50"}, "electron_density_of_states_mass_mₑ": 13, "effective_density_of_conduction_states_at_300_K_per_cm3": 1.1e+21, "conduction_bottom_at": "Γ", "distance_to_the_next_conduction_band_of_its_spin_eV": 0.0, "hole_mass_mₑ": "over 50", "hole_masses_by_direction_mₑ": {"at 4° from a": "over 50", "along b": "over 50", "at 4° from the normal to the ab plane": "over 50"}, "hole_density_of_states_mass_mₑ": 27, "effective_density_of_valence_states_at_300_K_per_cm3": 3.5e+21, "valence_top_at": "zone-boundary point k = (0, 0, 0.5)", "distance_to_the_next_valence_band_of_its_spin_eV": 0.0}, "structure": {"cell": {"a": 5.855, "b": 13.439, "c": 9.88, "beta": 127.1}, "sites": [["Fe", "4e", 0.1497, 0.1019, 0.2201], ["H", "4e", 0.0377, 0.7635, 0.2133], ["H", "4e", 0.132, 0.5154, 0.1695], ["H", "4e", 0.097, 0.0879, 0.4756], ["H", "4e", 0.1346, 0.193, 0.7233], ["H", "4e", 0.3361, 0.6808, 0.0447], ["H", "4e", 0.3708, 0.0876, 0.042], ["H", "4e", 0.3587, 0.5971, 0.9408], ["H", "4e", 0.4865, 0.1833, 0.1557], ["S", "4e", 0.3767, 0.6118, 0.6768], ["O", "4e", -0.0177, 0.075, 0.3541], ["O", "4e", 0.0273, 0.2491, 0.2181], ["O", "4e", 0.2427, 0.5535, 0.7405], ["O", "4e", 0.2724, 0.5745, 0.5072], ["O", "4e", 0.3067, 0.7176, 0.6708], ["O", "4e", 0.3194, 0.1407, 0.0853], ["O", "4e", 0.3067, 0.098, 0.7054], ["O", "4e", 0.4287, 0.6182, 0.0547]], "relaxed_in": "r²SCAN+U+rVV10 (U = 2.5 eV on Fe)", "starting_structure": "a measured one from the Crystallography Open Database"}, "ground_state": {"method": "r²SCAN+U+rVV10", "program": "dft", "energy_above_hull_meV_per_atom": 0, "magnetic_order": "antiferromagnetic", "kind_of_order_is_decided_in_this_method": false}, "notes_on_the_results": {"notes": ["Electrons, whose edge lies at Γ: 56 mₑ at 5° from a, 110 along b and 240 at 5° from the normal to the ab plane, with a harmonic mean of 97. Their density-of-states mass, with all bands and valleys, is 12.6 mₑ. At the edge's own wavevector, the next band of its spin lies 0.03 eV higher. Among the states within 0.1 eV of the edge, that vertical distance falls to zero.", "The valence band comes within 0.02 eV of its top at Γ too.", "Holes, whose edge lies at the zone-boundary point k = (0, 0, 0.5): 280 mₑ at 4° from a, 320 along b and 410 at 4° from the normal to the ab plane, with a harmonic mean of 330. Their band comes within 0.02 eV of that edge at Γ, where the gap counts as direct. Their density-of-states mass, with all bands and valleys, is 26.8 mₑ. At the edge's own wavevector, the next band of its spin lies 0.01 eV lower. Among the states within 0.1 eV of the edge, that vertical distance falls to zero.", "The remaining notes are on the crystal's structure and ground state.", "The magnetic order is undecided, since the lowest states are too close to rank with confidence."], "on_the_method": {"known_error": "We have no test on magnets or on crystals of molecules or on bands as narrow as its electrons' and holes', whose masses depend strongly on the functional and the U, and whose real carriers often hop as small polarons."}}, "run_times": {"this_property": ["r²SCAN+U+rVV10 single point with band energies, 5 runs (72 atoms, 84 k-points, spin-polarised): from 2.9 min (bands at 33 k-points) to 20 min (bands at 320 k-points) on 16 vCPUs (Intel Xeon), summing to 51 min.", "BoltzTraP2, band interpolation and Boltzmann transport (72 atoms, 16 bands, 160 irreducible k-points): 4 s on 4 vCPUs (AMD EPYC).", "Together these used 14 vCPU-hours."]}}